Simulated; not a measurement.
{"formula": "YNi", "space_group": "Cmcm", "property": "Bader charges", "method": {"name": "r²SCAN, with Bader's analysis of the density", "program": "our DFT code", "known_error": "In our tests on over 100 crystals, our DFT code's and VASP's mean charges of an element differed by 0.01 e in the median, and by about 0.3 e at most, in perchlorates, where our DFT code's match a calculation with all the electrons."}, "notes": ["A Bader charge is not an oxidation state: in a salt it's usually smaller, and in an alloy it also counts how the atoms share the space.", "Our own script averages the atoms' charges, and gives any maximum of the density on a bond between two like atoms of a non-metal or metalloid to those atoms.", "Electrons between the atoms, as in an electride, count as an atom's unless the density has a maximum there."], "values": {"mean_charges_e": {"Y": 1.5, "Ni": -1.5}, "mean_basin_volumes_Å3": {"Y": 16.9, "Ni": 23.3}}, "structure": {"cell": {"a": 3.818, "b": 10.369, "c": 4.062}, "sites": [["Y", "4c", 0, 0.1397, 0.25], ["Ni", "4c", 0, 0.4317, 0.25]], "relaxed_in": "r²SCAN", "starting_structure": "a calculated one from the Alexandria database"}, "ground_state": {"method": "r²SCAN", "program": "our DFT code", "energy_above_hull_meV_per_atom": 0, "magnetic_order": "none"}, "run_times": {"this_property": ["Our DFT code, r²SCAN single point with Bader charges (4 atoms, 2,560 k-points): 29 s on 4 vCPUs (AMD EPYC)."]}}